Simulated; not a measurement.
{"formula": "Tl2O", "space_group": "R-3m", "property": "band gap under pressure", "method": {"name": "r²SCAN+rVV10, from cells of slightly less and more volume with the shape and atoms relaxed, at 0 K", "program": "dft", "known_error": "In our tests of r²SCAN on nine mostly stiff crystals without moments, the gap's dE/d ln V was on average 1.0 eV from the measured one and its dE/dP 7 meV per GPa, though a soft crystal's error per GPa can be many times that."}, "notes": ["Its molecules, chains or layers are only weakly bound to one another, so the modulus, and any slope per GPa, is rough.", "The slopes leave out spin–orbit coupling, which can change them.", "The remaining notes are on the crystal's structure and ground state.", "With spin–orbit coupling a gap in r²SCAN+rVV10 is usually too narrow, so it needn't be nearer the real one than the gap without."], "caution": "The crystal's structure or ground state is in some doubt; see the notes after the results.", "structure": {"cell": {"a": 3.504, "c": 38.273}, "sites": [["Tl", "6c", 0, 0, 0.1225], ["Tl", "6c", 0, 0, 0.2897], ["O", "6c", 0, 0, 0.4165]], "relaxed_in": "r²SCAN+rVV10", "starting_structure": "a calculated one from the Materials Project"}, "values": {"gap_slope_with_pressure_meV_per_GPa": -84.3, "gap_slope_with_log_volume_eV": 2.3, "least_direct_gap_slope_with_log_volume_eV": 1.64, "hydrostatic_bulk_modulus_GPa": 27.3}, "ground_state": {"method": "r²SCAN+rVV10", "program": "dft", "energy_above_hull_meV_per_atom": 0, "band_gap_eV": 0.79, "band_gap_with_spin_orbit_eV": 0.68, "magnetic_order": "none"}, "notes_on_the_results": {"notes": ["With 2% less and more volume (steps of 0.02 in ln V), and the shape and atoms relaxed, the pressure changes by +0.59 and −0.50 GPa, which is a bulk modulus of 27.3 GPa. Each 1% of volume changes a by 0.19% and c by 0.62%.", "The r²SCAN+rVV10 gap changes by −47 meV when squeezed and by +45 meV when stretched, so dE/d ln V is 2.30 eV and dE/dP is −84.3 meV per GPa.", "The least direct gap changes by −34 meV when squeezed and by +32 meV when stretched, so its dE/d ln V is 1.64 eV and its dE/dP is −60.1 meV per GPa.", "The remaining notes are on the crystal's structure and ground state.", "The crystal's relaxation began in space group C2/m with 6 atoms in the primitive cell, and ended within 0.03 Å of the higher symmetry of space group R-3m.", "At its size, the gap in r²SCAN+rVV10 is typically 20 to 40% too narrow, by our tests, and can be under half the real one."]}, "run_times": {"this_property": ["r²SCAN+rVV10 relaxation in a fixed cell, 7 runs (6 atoms, 288 k-points): from 6 s (1 step) to 12 s (4 steps) on 16 vCPUs (AMD EPYC), summing to 63 s.", "r²SCAN+rVV10 single point with band energies, 3 runs (6 atoms): from 10 s (162 k-points, bands at 45 k-points) to 12 s (200 k-points, bands at 65 k-points) on 4 vCPUs (AMD EPYC), summing to 33 s.", "Together these used 19 vCPU-minutes."]}}